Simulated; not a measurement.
{"formula": "LaAgSb2", "space_group": "P4/nmm", "property": "the elastic constants, and the bulk, shear and Young's moduli", "method": {"name": "small strains, starting from the crystal as relaxed in vdW-DF2", "program": "VASP 6.6.1", "run_in": "vdW-DF2", "as_run": ["VASP strained the relaxed crystal, in vdW-DF2."], "in_general": "The cell is strained slightly along each independent direction, its atoms are relaxed, and the elastic constants are read from the stresses, in the ground state's own method and magnetic order. The moduli are Hill's means for a dense polycrystal at 0 K. They say how a perfect crystal gives at first, and nothing of when it yields or breaks. Our DFT code, VASP or ABINIT gives the forces and stresses, and our own scripts fit the constants to them. Outside our DFT code they also relax the atoms, and they correct VASP's stress for its cutoff."}, "notes": ["VASP strained the relaxed crystal, in vdW-DF2."], "values": {"bulk_modulus_in_GPa": null, "shear_modulus_in_GPa": null, "Young's_modulus_in_GPa": null}, "structure": {"origin_choice": 2, "cell": {"a": 4.598, "c": 11.361}, "sites": [["La", "2c", 0.25, 0.25, 0.2624], ["Ag", "2a", 0.75, 0.25, 0], ["Sb", "2b", 0.75, 0.25, 0.5], ["Sb", "2c", 0.25, 0.25, 0.8257]], "relaxed_in": "vdW-DF2", "starting_structure": "a calculated one from the Materials Project"}, "notes_on_the_results": {"notes": ["Stiffness: no result. A strained cell's calculation didn't finish."]}, "run_times": {"this_calculation": ["The learned potential PET-OMat, finite-difference Hessian to precondition DFT's relaxation, 2 runs (8 atoms): 14 to 16 s each on 4 vCPUs (Intel Xeon).", "VASP, vdW-DF2 relaxation in a fixed cell for the elastic constants (8 atoms, 1,350 k-points, 10 steps): 3.1 h on 16 vCPUs (AMD EPYC).", "VASP, vdW-DF2 relaxation in a fixed cell for the elastic constants, unfinished (8 atoms, 1,350 k-points): 6.0 h on 16 vCPUs (AMD EPYC).", "Together these used 146 vCPU-hours."]}}